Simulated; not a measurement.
{"fragment": "CH3CH(CH3)O", "formula": "C3H7O", "face": "C49-TiSi₂(021)", "about": "Part of a network of reactions for the thermal atomic layer deposition of TiSi2 on itself. The slab was cut from the crystal at rev-vdW-DF2's lattice (a = 3.537, b = 13.585, c = 3.572 Å), and is 8.6 Å thick, with its lowest 56% of atoms held and Si outermost. In rev-vdW-DF2 it had the lowest surface energy, by only 0.1%, of 34 endings of 9 low-index faces that aren't polar, each in its smallest cell, at chemical potentials midway between those of the film's equilibria with its two neighbouring solids. In rev-vdW-DF2's tests of this slab with Cl, CO and an adatom, a finer k-mesh than the energies' moved an energy of adsorption by up to 0.010 eV (0.7%), a wider cell (where the site was the same) by 0.01 eV (0.8%), and more held layers by 0.04 eV (3.3%), where the percentages are of those energies' mean size. By rev-vdW-DF2's static energies this ending would take up more Si even at the film's Si-poor limit, so a lone fragment here binds to a face that would probably be partly covered. The solid TiSi2 of a cycle's reactions is the usual form, against which this one's static energy is -0.015 eV an atom in rev-vdW-DF2. The film is taken to be this form of the crystal, though it may grow in another, or be amorphous.", "method": "Plane-wave PAW DFT. rev-vdW-DF2 made the structures and vibrations, from starts that learned potentials proposed, and r²SCAN+rVV10, optB88-vdW and RPBE are single points on those structures. optB88-vdW is close kin to rev-vdW-DF2, so their agreement shows little, and RPBE has no dispersion, so it binds large fragments too weakly. A star marks what is adsorbed. Each fragment is alone in its cell on a clean face, where a film that grows is crowded and rough. Energies are electronic, with no zero-point energy unless they say so. The slab is Ti30Si60, with its lowest 50 atoms held, in a cell of 1.36 nm² by 25 Å, with a dipole correction. Its k-mesh is 2×2 shifted for structures and 3×3 for energies, which are extrapolated from a Gaussian smearing of 0.2 eV. Each energy had a search for lower electronic states. rev-vdW-DF2's also tested for a magnet, and the other methods have spin only where it found one. Free molecules and solids were relaxed in rev-vdW-DF2 too, in cells and meshes of their own, and each method has one cutoff for them and the slab. Atoms count as bonded within 1.22 times the sum of their covalent radii plus 0.1 Å, and hollows of different stacking aren't told apart. Wavenumbers are with the slab held still, so by the reduced mass the stretch of a bond to one of its atoms is too low, by up to about half where that atom is much the lighter.", "search": "The learned potential PET-MAD relaxed 112 starts, which were made by docking it at random sites. It then tried 64 changes to the lowest. Another learned potential relaxed 144 more starts. DFT relaxed 5 of the proposed structures.", "known_errors": ["Against 9 binding energies of H, O and small molecules on Ru, Rh and Ir, derived from measurements, the mean absolute error was 0.33 eV (29% of the mean size) in rev-vdW-DF2, 0.49 (43%) in r²SCAN+rVV10, 0.33 (29%) in optB88-vdW and 0.29 (25%) in RPBE. In rev-vdW-DF2, all of them were too strong. RPBE's error is mostly that of NH₃ and two alkanes, which it binds too weakly or not at all. In rev-vdW-DF2, 7 differences between them of over 0.2 eV (0.61 on average) were 25% off, and 100% had the right sign. So rev-vdW-DF2 missed our pass mark (0.2 eV and 25%, with differences under 50% off and 85% right in sign). Trends between faces are barely tested. No measured case had a halogen, a precursor or a large ligand, or was on Mo or a compound.", "A random 75 early fragments were searched again, about three times as hard and from another seed. In rev-vdW-DF2 that found a state over 0.1 eV lower (3% of a mean formation energy) in 6 of them, by at most 0.8 eV. The larger ones among them had had about 50 to 65 starts on PET-MAD, where later ones have 112."], "first_starts_that_became_something_else_on_PET-MAD": {"CH3CHO* + CH3*": 2}, "formation_energy_eV": {"reaction": "3 CH4(g) + H2O(g) → CH3CH(CH3)O* + 3.5 H2(g)", "rev-vdW-DF2": 0.44, "r²SCAN+rVV10": 0.56, "optB88-vdW": 0.32, "RPBE": 1.81, "range": "1.49 eV, 190% of their mean size (0.24 eV without RPBE)", "signs": "agree"}, "in_rev-vdW-DF2": {"bonded": "O to 1 Si and 1 Ti", "bonds_to_the_slab_Å": {"O11–Si(s)": [1.74], "O11–Ti(s)": [2.15]}, "own_bonds_Å": {"C1–C5": 1.52, "C5–C7": 1.51, "C5–O11": 1.48}, "bader_charge_e": -0.81, "bader_charges_e": {"C1": 0.01, "C5": 0.42, "C7": 0.03, "O11": -1.34}, "work_function_eV": {"clean": 4.95, "with_it": 4.38}, "d_band_centre_of_the_bonded_atoms_when_clean_eV": 1.01, "largest_move_of_a_slab_atom_Å": 0.26, "wavenumbers_cm-1": "47 49 92 182 198 228 264 274 399 490 550 807 887 906 920 1070 1131 1152 1304 1324 1353 1366 1423 1426 1438 1449 2917 2936 2945 3004 3015 3016 3022", "poses_and_their_eV_above_it_on_the_structures_mesh": [["O to 1 Si and 1 Ti", 0.0], ["O to 1 Si and 2 Ti", 0.27]], "structure_Å": "C1 0.00 0.00 2.69; H2 0.62 -0.91 2.72; H3 -0.28 0.27 3.72; H4 -0.93 -0.22 2.14; C5 0.77 1.15 2.07; H6 0.12 2.04 1.96; C7 2.03 1.50 2.82; H8 2.57 2.32 2.34; H9 2.70 0.62 2.88; H10 1.77 1.81 3.84; O11 1.16 0.79 0.69; Ti(s) 2.05 1.84 -0.95; Si(s) 0.29 -0.18 -0.47"}, "run_times": ["a search for a fragment's poses with the learned potential PET-MAD (101 atoms): 730 s on 16 vCPUs (AMD EPYC).", "relaxations with a learned potential, and not DFT (101 atoms): 23 s on one shared H100.", "rev-vdW-DF2 relaxation of a slab, 6 runs (90 to 101 atoms): 52 to 530 s each on 16 vCPUs (AMD EPYC, Intel Xeon).", "rev-vdW-DF2 single point on a slab, with a search for lower electronic states, 3 runs (90 to 101 atoms): 31 to 498 s each on 16 vCPUs (AMD EPYC, Intel Xeon).", "r²SCAN+rVV10 single point on a slab, with a search for lower electronic states, 2 runs (90 to 101 atoms): 119 to 343 s each on 16 vCPUs (AMD EPYC, Intel Xeon).", "optB88-vdW single point on a slab, with a search for lower electronic states, 2 runs (90 to 101 atoms): 33 to 70 s each on 16 vCPUs (AMD EPYC).", "RPBE single point on a slab, with a search for lower electronic states, 2 runs (90 to 101 atoms): 44 to 71 s each on 16 vCPUs (AMD EPYC, Intel Xeon).", "rev-vdW-DF2 force constants of an adsorbate by finite differences in the DFT code, 2 runs (101 atoms): 433 to 865 s each on 16 vCPUs (AMD EPYC)."]}